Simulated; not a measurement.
{"formula": "B6As", "space_group": "R-3m", "property": "point defect", "of": {"defect": "Sn on As's site"}, "method": {"name": "HSE06 supercell at one k-point, with the atoms held where r²SCAN left them after a search in PBEsol, and corrected for its size, with a higher spin's energy counted from its closed shell's by a second code", "program": "VASP 6.6.1, with our DFT code for the band gap and the permittivities, our DFT code for the step to the valence-band top, our DFT code for the energy of a higher spin against its closed shell, and pydefect 0.10.1 for the correction", "known_error": "Only two deep acceptors' levels were checked, which were 0.06 and 0.13 eV deeper than measured. Any check of this hybrid's levels against measurement, here or in the notes, used r²SCAN's step from the supercell's highest filled level to the valence-band top. None was repeated with the hybrid's own step, which is used here. That step is calculated in our DFT code, and is taken to be the same in VASP. None of those checks against measurement had a state whose energy was counted from its closed shell's by a second code, as one is here."}, "notes": ["Charges from +3 to −1 were calculated, in a supercell of 112 atoms whose images lie 10.6 Å apart. There, at one mean-value k-point, away from Γ, VASP relaxed 13 defect structures with PBEsol, and then, with r²SCAN, the best at each charge that the defect held. A relaxation stops, often at its first step in the second functional, once it is predicted to gain under 4 meV more in the first or 8 meV in the second, and that gain is counted. One that runs out of steps may have up to 50 meV left. The size correction (after Kumagai and Oba) uses a static permittivity of 7.5 to 8.2 by axis.", "The remaining notes are on the crystal's structure and ground state.", "The gap in r²SCAN is typically 20 to 30% too narrow, by our tests."], "caution": "Some of these results are doubtful; see the notes after them.", "values": {"host_band_gap_eV": 3.4, "stable_charges": null, "transition_levels": [{"charges": "+1/0", "above_valence_band_eV": null, "below_conduction_band_eV": null}, {"charges": "0/-1", "above_valence_band_eV": 1.08, "below_conduction_band_eV": 2.32}]}, "structure": {"cell": {"a": 6.132, "c": 11.896}, "sites": [["B", "18h", 0.1033, 0.8967, 0.3816], ["B", "18h", 0.1503, 0.8497, 0.5279], ["As", "6c", 0, 0, 0.1004]], "relaxed_in": "r²SCAN", "starting_structure": "a calculated one from the Materials Project"}, "ground_state": {"method": "r²SCAN", "program": "our DFT code", "energy_above_hull_meV_per_atom": 0, "magnetic_order": "none"}, "notes_on_the_results": {"notes": ["VASP then ran HSE06 on four of the defect's structures and on the perfect cell, with the atoms held. Those are the states that were stable in r²SCAN or might become so, and the hybrid hasn't tested any other charge. The valence-band top is the perfect cell's highest level, moved by HSE06's own step from its k-point to the true top, and the gap of 3.4 eV is HSE06's by our DFT code. The step from the perfect cell's highest filled level to the valence-band top is 0.37 eV, by two HSE06 runs in our DFT code on r²SCAN's structures: the perfect supercell at its one k-point, and the crystal's own cell on a k-mesh. Having only one k-point shifts that level, usually downwards through the exact exchange, and counting the step from it cancels that error.", "The level (0/−1) lies 1.08 eV above the valence-band top and 2.32 eV below the conduction-band bottom.", "At a charge of −1, it has 3 B at 2.08 Å and 1 As at 2.49 Å, where As had 3 B at 2.00 Å and 1 As at 2.39 Å. At a charge of 0, with one unpaired electron and 62% of the atoms' spin on one Sn and two B, it has 3 B at 2.07 to 2.15 Å and 1 As at 2.47 Å, where As had 3 B at 2.00 Å and 1 As at 2.39 Å. At a charge of +1, with two unpaired electrons and 35% of the atoms' spin on one Sn and one B, it has 3 B at 2.16 to 2.20 Å and 1 As at 2.47 Å, where As had 3 B at 2.00 Å and 1 As at 2.39 Å.", "Where a closed shell's last filled and first empty orbitals lay close in energy and were at least partly localised, our DFT code relaxed it in r²SCAN both without spin and as a triplet. For the charge of +1, where they lay 0.42 eV apart, the triplet was then relaxed in VASP too, and there it lies 0.67 eV lower than the closed shell once the spread carriers have moved with the band edges (0.01 eV higher before), and so takes its place. Our DFT code then ran HSE06 on both spins, each held at its own structure in r²SCAN. The higher spin's energy is VASP's for the closed shell plus our DFT code's difference, and its atoms' spins are our DFT code's, by Hirshfeld's partition. In HSE06 the triplet at +1 is 0.05 eV lower than the closed shell, and takes its place. That is too near for HSE06 to settle the spin. No state with opposed spins and no net moment was sought.", "Each charge's spin was chosen in PBEsol, unless a triplet was run as above, and at a k-point that splits degenerate levels, so a higher one may be the true one. Only the nearest neighbours are listed, so longer bonds may be left out.", "HSE06 often makes so wide a gap too narrow, by a few tenths of an eV or, in the widest, by over 2 eV, so levels may lie further from one edge or both than is given, and one just inside the true gap may be missed.", "This study doesn't settle the level (+1/0) or the stable charges, so no value is given for them."]}, "run_times": {"this_property": ["Our DFT code, r²SCAN single point (14 atoms, 80 k-points): 4 s on 4 vCPUs (AMD EPYC 9R14).", "Our DFT code, HSE06 single point with band energies (14 atoms, 80 k-points, bands at 5 k-points): 41 s on 16 vCPUs (AMD EPYC).", "Our DFT code, r²SCAN single point with band energies (14 atoms, 175 k-points, bands at 4 k-points): 8 s on 4 vCPUs (AMD EPYC).", "Our DFT code, r²SCAN DFPT Γ-point phonons, permittivity and Born charges with their ground state (14 atoms, 5×5×5 k-mesh, further k-points of its own for the field's response): 18 s on 16 vCPUs (AMD EPYC).", "pydefect, finite-size charge corrections, 21 runs: 2 to 4 s each on 4 vCPUs, summing to 48 s.", "Our DFT code, r²SCAN relaxation of a supercell's atoms, to compare its spins, 2 runs (112 atoms, 1 k-point): 92 s (2 steps) and 5.7 min (spin-polarised, 4 steps) on 4 vCPUs (Intel Xeon).", "Our DFT code, HSE06 single point of a supercell, to compare its spins, 2 runs (112 atoms, 1 k-point): 56 s and 5.0 min (spin-polarised) on 4 vCPUs (Intel Xeon).", "Our DFT code, HSE06 single point of the perfect supercell for the step to the valence-band top (112 atoms, 1 k-point): 41 s on 16 vCPUs (Intel Xeon).", "Our DFT code, HSE06 single point with band edges for the step to the valence-band top (14 atoms, 125 k-points): 31 s on 16 vCPUs (Intel Xeon).", "Its runs, timed or not, include those on the perfect crystal, and the semilocal search for the defect's structures."]}}